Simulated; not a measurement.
{"formula": "KCd4Sb3", "space_group": "R-3m", "property": "orbital make-up of the electronic states", "method": {"name": "r²SCAN+rVV10, with Löwdin's projections of the states", "program": "our DFT code", "known_error": "In our tests on 61 crystals, our DFT code and VASP agreed within 0.05 eV on a centre and 1 point on a share nine times in ten, but another choice of orbitals often changes a share by 10 to 60% of itself, and typically moves a centre by 0.1 eV, or by 0.3 for an early metal's d and 0.7 for a metal's p."}, "notes": ["Our DFT code projects the states on free atoms' orbitals, made orthogonal by Löwdin's method, and our own script averages over energy, so counts and shares are approximate.", "A shell's centre is the mean energy of the middle 80% of its filled states, over all its element's atoms, and its marks are the means around their 10% and 90% points. Its count includes its share of the bonds, so a formally empty shell has one too.", "In our tests against measurement (in arXiv:1505.05245 and arXiv:2007.11150), r²SCAN put the d states of Zn and Cd 1.6 to 3.2 eV too high.", "Energies are from the Fermi level, and states are counted down to −17 eV. A shell may have gaps between its marks, so its centre is a mean and needn't be a level. Weight in a distant band can pull a mark far out, and the centre too.", "Densities of states are of both spins, and are converged to about 5%, except beside narrow peaks and in dips. Those at the Fermi level are averaged over about 0.1 eV, so beside a steep edge they take in its tail.", "The empty d shell of K isn't projected on, though those of Ca, Sr and Ba are. So the other atoms' figures take in part of that weight, and can read up to about a fifth higher than they would beside one of those three.", "The rest of the states lies in shells that aren't named, such as most elements' outer s, or in no orbital, as between the atoms. Most metals' empty p shells aren't projected on, so their neighbours' counts and shares take in part of that weight.", "These states are calculated without spin–orbit coupling, which would split Sb 5p."], "caution": "The crystal's structure or ground state is in some doubt; see the notes after the results.", "structure": {"cell": {"a": 4.744, "c": 37.484}, "sites": [["K", "3a", 0, 0, 0], ["Cd", "6c", 0, 0, 0.1987], ["Cd", "6c", 0, 0, 0.412], ["Sb", "3b", 0, 0, 0.5], ["Sb", "6c", 0, 0, 0.2736]], "relaxed_in": "r²SCAN+rVV10", "starting_structure": "a guess, made by putting other elements into another crystal's structure, and relaxing or resizing it with learned potentials"}, "values": {"filled_shells": {"K 3p": {"electrons_per_atom": 6.0, "centre_eV": -14.76, "lower_mark_eV": -14.8, "upper_mark_eV": -14.7}, "Cd 4d": {"electrons_per_atom": 10.0, "centre_eV": -9.26, "lower_mark_eV": -9.8, "upper_mark_eV": -8.8}, "Sb 5s": {"electrons_per_atom": 1.8, "centre_eV": -9.39, "lower_mark_eV": -10.7, "upper_mark_eV": -5.6}, "Sb 5p": {"electrons_per_atom": 4.6, "centre_eV": -2.43, "lower_mark_eV": -5.1, "upper_mark_eV": -0.9}}, "states_at_the_fermi_level_per_eV_per_atom": 0.032, "mean_states_per_eV_per_atom_in_ranges_from_the_fermi_level": {"−1.5 to 0 eV": 0.38, "−0.3 to 0 eV": 0.059, "0 to 0.3 eV": 0.068, "0 to 1.5 eV": 0.2}, "shares_at_the_fermi_level_percent": {"Sb 5p": 77, "Cd 4d": 3, "Sb 5s": 2, "the rest": 18}, "states_at_the_fermi_level_per_eV_per_atom_of_its_element": {"Cd 4d": 0.002, "Sb 5s": 0.001, "Sb 5p": 0.065}}, "ground_state": {"method": "r²SCAN+rVV10", "program": "our DFT code", "energy_above_hull_meV_per_atom": 0, "magnetic_order": "none"}, "notes_on_the_results": {"notes": ["Within 1.5 eV of the Fermi level the density of states, per eV and atom and averaged over about 0.1 eV, is highest (0.65) at −1.15 eV. It stays above half of that from −2.78 to −0.68 eV, which reaches beyond those 1.5 eV. Within 1.5 eV of the Fermi level it is lowest (0.021) at +0.05 eV.", "The remaining notes are on the crystal's structure and ground state.", "The ground state's bands, in r²SCAN+rVV10, touch or overlap only slightly, and that functional can close a real gap."]}, "run_times": {"this_property": ["Our DFT code, r²SCAN+rVV10 single point with density of states (8 atoms, 9×9×9 k-mesh, 16×16×16 k-mesh for the density of states): 84 s on 16 vCPUs (Intel Xeon)."]}}